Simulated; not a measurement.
{"formula": "CuBe2GaSe4", "space_group": "I-42m", "property": "large polarons", "method": {"name": "r²SCAN, by Fröhlich's model and Feynman's solution of it, from the band masses, the Born charges and the vibrations at Γ", "program": "dft", "known_error": "In our tests on six simple semiconductors and halides, the electrons' coupling lay within 20% of the value that follows from measurements in five (listed by Devreese, arXiv:cond-mat/0004497) and was half of it in CuCl (whose measured phonon we took from memory), and holes, edges of d or f bands and compounds of Pb, Bi or Po weren't tested."}, "notes": ["Spin–orbit coupling is left out. Where an edge is made of the levels of Se, other than s levels, it can change that carrier's mass severalfold, and the other values change with the mass.", "Masses are in electron masses, at the polar phonons' energy from each band edge, and α is the Fröhlich coupling. The model leaves out short-range forces, which can trap a carrier whatever its α.", "Here k is in the reciprocal vectors of the cell that is given.", "The remaining notes are on the crystal's structure and ground state.", "r²SCAN puts Cu's and Ag's filled d levels too high, so such a compound's gap is typically 0.6 to 1.1 eV too narrow, and can close."], "values": {"electron_frohlich_coupling": 0.419, "electron_polaron_binding_meV": 19, "electron_polaron_mass_m_e": 0.49, "hole_frohlich_coupling": 0.514, "hole_polaron_binding_meV": 24, "hole_polaron_mass_m_e": 0.69, "mean_longitudinal_polar_phonon_meV": 45}, "structure": {"cell": {"a": 5.37, "c": 10.769}, "sites": [["Cu", "2a", 0, 0, 0], ["Be", "4d", 0, 0.5, 0.25], ["Ga", "2b", 0, 0, 0.5], ["Se", "8i", 0.248, 0.248, 0.1355]], "relaxed_in": "r²SCAN", "starting_structure": "a calculated one, made by putting other elements into a structure from the Materials Project or the Crystallography Open Database and relaxing it with the learned potential PET-OMat"}, "ground_state": {"method": "r²SCAN", "program": "dft", "energy_above_hull_meV_per_atom": 26, "magnetic_order": "none"}, "notes_on_the_results": {"notes": ["ε∞ is 6.97 and ε₀ is 9.21, and 1/ε∞ − 1/ε₀, as a mean over directions, is 0.0350. The longitudinal polar modes that screen most lie between 26 and 66 meV.", "Electrons, at the zone-boundary point k = (0, 0, 1): the conductivity mass is 0.46, and α uses ⟨√m⟩² = 0.46. Summed over the polar modes, α is 0.42, and with a mean phonon of 46 meV the length √(ħ/2mω) is 13.5 Å. The polaron is bound by 19.2 meV, and its mass is 0.49. Another valley at Γ, 0.08 eV further from the gap, is left out.", "Holes, at Γ: the conductivity mass is 0.63, and α uses ⟨√m⟩² = 0.69, over 2 bands. Summed over the polar modes, α is 0.51, and with a mean phonon of 46 meV the length √(ħ/2mω) is 11.0 Å. The polaron is bound by 23.5 meV, and its mass is 0.69. By direction and band, the masses run from about 0.19 to 4.8 or more, so one mass stands for them only roughly."]}, "run_times": {"this_property": ["r²SCAN DFPT Γ-point phonons, permittivity and Born charges with their ground state (8 atoms, 5×5×5 k-mesh, further k-points of its own for the field's response): 40 s on 16 vCPUs (AMD EPYC).", "r²SCAN single point with band energies, 5 runs (8 atoms, 75 k-points): from 8 s (bands at 14 k-points) to 13 s (bands at 49 k-points) on 4 vCPUs (AMD EPYC), summing to 51 s.", "Together these used 14 vCPU-minutes."]}}